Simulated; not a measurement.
{"formula": "Hf2Fe5B4", "space_group": "Fmmm", "property": "plasma frequency and Fermi velocity", "method": {"name": "r²SCAN", "program": "The DFT code and BoltzTraP2 26.3.1", "known_error": "In our tests on 28 metals, its plasma frequencies missed the measured ones by 13% in the median and were mostly too high, most of all in the magnets Fe and FeSn, at 1.7 and 2.6 times the measured."}, "notes": ["BoltzTraP2 interpolated the bands from 313 irreducible k-points. The sums over the Fermi surface are at 300 K, without spin–orbit coupling. The plasma frequency is Drude's, unscreened. All electrons are taken to have one mean free path λ, which isn't calculated. Correlations that make electrons heavier are left out.", "These are the figures of the magnetic order that is given, and can change much with that order.", "The remaining notes are on the crystal's structure and ground state.", "r²SCAN puts the magnetic metals Cr, Fe and Co too low in energy beside many of their compounds, so one that has been made can seem unstable, most of all where that element is among its competing phases.", "r²SCAN can give a metal moments that are too large, or that the real one lacks, and can choose the wrong order."], "structure": {"cell": {"a": 4.834, "b": 8.711, "c": 11.151}, "sites": [["Hf", "8i", 0, 0, 0.3577], ["Fe", "4a", 0, 0, 0], ["Fe", "8e", 0.25, 0.25, 0], ["Fe", "8f", 0.25, 0.25, 0.25], ["B", "16m", 0, 0.1265, 0.1457]], "relaxed_in": "r²SCAN", "starting_structure": "a calculated one from the Alexandria database"}, "values": {"plasma_frequency_eV": 2.94, "rms_fermi_velocity_1e5_m_per_s": 2.71, "resistivity_times_mean_free_path_1e-16_ohm_m2": 16.8, "lowest_plasma_frequency_eV": 2.44, "highest_plasma_frequency_eV": 3.39, "resistivity_times_mean_free_path_along_best_axis_1e-16_ohm_m2": 13.3, "resistivity_times_mean_free_path_along_worst_axis_1e-16_ohm_m2": 23.3, "spin_polarisation_of_current_percent": -21}, "ground_state": {"method": "r²SCAN", "program": "dft", "energy_above_hull_meV_per_atom": 254, "magnetic_order": "ferrimagnetic"}, "notes_on_the_results": {"notes": ["The plasma frequency is 3.39 eV along c, 2.92 along a and 2.44 along b, with a root mean square of 2.94.", "The resistivity times λ is 13.3 × 10⁻¹⁶ Ω m² along c, 16.5 along a and 23.3 along b, with a harmonic mean of 16.8.", "The mean plasma frequency is 1.85 eV for the majority spin and 2.29 eV for the minority spin, which add in squares. In these sums the two spins have 0.19 and 0.29 states per eV and atom, with root-mean-square velocities of 2.72 and 2.70 × 10⁵ m/s. With one relaxation time, the current's spin polarisation is 21%, in favour of the minority spin."]}, "run_times": {"this_property": ["r²SCAN single point with band energies, 3 runs (11 atoms, 720 k-points, spin-polarised): from 19 s (bands at 120 k-points) to 55 s (bands at 320 k-points) on 16 vCPUs (AMD EPYC), summing to 1.8 min.", "BoltzTraP2, band interpolation and Boltzmann transport, 2 runs (11 atoms, 13 bands): 7 s (120 irreducible k-points) and 8 s (313 irreducible k-points) on 4 vCPUs (AMD EPYC).", "Together these used 29 vCPU-minutes."]}}